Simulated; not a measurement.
{"formula": "Li2SrNbF8", "space_group": "I-4", "property": "magnetic ground state among collinear orders", "method": {"name": "r²SCAN", "program": "dft", "known_error": "On insulators without a U in our tests, it told rightly whether a magnet has a net moment or is an antiferromagnet in 124 of 135, missed measured ordered moments by 0.4 μB on average, and gave an order to 9 of 22 that really have none. Its competing phases and elements may have used any of our builds. Put on one zero, their energies agreed within 0.13 meV per atom in nine of ten, but about one magnetic run in fifty ended in another state."}, "notes": ["The moments are spins alone, and a site's is that within a sphere whose radius is about 0.4 of its atom's shortest bond. That holds only a third to three quarters of a 4d or 5d ion's spin."], "caution": "Some of these results are doubtful; see the notes after them.", "structure": {"cell": {"a": 5.17, "c": 10.755}, "sites": [["Li", "2a", 0, 0, 0], ["Li", "2c", 0, 0.5, 0.25], ["Sr", "2b", 0, 0, 0.5], ["Nb", "2d", 0, 0.5, 0.75], ["F", "8g", 0.1261, 0.2906, 0.9064], ["F", "8g", 0.1864, 0.785, 0.3161]], "relaxed_in": "r²SCAN", "starting_structure": "a calculated one from the Open Quantum Materials Database"}, "values": {"magnetic_order": "ferromagnetic", "kind_of_order_is_decided_in_this_method": false, "net_moment_μB_per_formula_unit": 1.0, "magnetisation_T": 0.081, "site_moments_μB": {"Nb": 0.56}, "list_of_orders": [{"order": "parallel spins", "energy_meV_per_magnetic_atom": 0}, {"order": "spins opposed in all of the Nb–Nb pairs at 5.17 Å and half at 6.50 Å", "energy_meV_per_magnetic_atom": 0.0}, {"order": "spins opposed in half of the Nb–Nb pairs at 5.17 Å and half at 6.50 Å", "energy_meV_per_magnetic_atom": 0.0}, {"order": "spins opposed in none of the Nb–Nb pairs at 5.17 Å and all at 6.50 Å", "energy_meV_per_magnetic_atom": 0.1}]}, "ground_state": {"method": "r²SCAN", "program": "dft", "energy_above_hull_meV_per_atom": 6}, "notes_on_the_results": {"notes": ["By their coarse meshes of k-points, the list's energies can be several meV off.", "The lowest orders that were compared lie within 1 meV per magnetic atom of each other, so in this method the crystal would order only below about 10 K, if at all, unless other pairs of spins couple more strongly.", "The magnetic order is undecided, since the lowest states are too close to rank with confidence. One of them has opposed spins and no net moment, and the values are for another.", "This is the lowest state found from five collinear starts. The list's distances and energies, per Nb, are from rougher runs with fewer k-points, on the structure relaxed from parallel spins. With the full k-points, and relaxed only where that promised a gain, the best other state lies within 0.1 meV per Nb of it. The gap depends on the order: in r²SCAN and on the same k-points, another state, with opposed spins and no net moment, has a gap that is 0.09 eV wider. The list leaves out the state without moments, which lies at +583.", "Without a U, the gap in r²SCAN of a compound with moments on an open d shell can be several times too narrow."]}}